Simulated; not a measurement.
{"formula": "SrUO4", "space_group": "R-3m", "property": "band gap", "method": {"name": "HSE06, without phonons or spin–orbit coupling, but for the values that name the coupling", "program": "dft", "known_error": "In our three tests on gaps that end in an empty f level, HSE06 without spin–orbit coupling lay 0 to 1.1 eV above the measured optical gap."}, "notes": ["HSE06's band edges were sought on its k-mesh, at points where the ground state's bands lie at or near their edges, and where its own levels pointed to a narrower gap. So a place that symmetry doesn't fix is usually taken from those bands, and is only rough.", "The change that spin–orbit coupling makes to the gap is from HSE06 made self-consistent with it.", "Coordinates of k are in the reciprocal axes of the conventional cell."], "values": {"band_gap_eV": 3.55, "gap_type": "indirect", "valence_top_at": "near k = (0.2, 0, 0.93)", "conduction_bottom_at": "zone-boundary point k = (0.5, 0, 0.5)", "least_direct_gap_eV": 3.89, "least_direct_gap_at": "near k = (0.23, 0.05, 0.94)", "band_gap_with_spin_orbit_eV": 3.37, "least_direct_gap_with_spin_orbit_eV": 3.64}, "structure": {"cell": {"a": 3.921, "c": 18.556}, "sites": [["Sr", "3a", 0, 0, 0], ["U", "3b", 0, 0, 0.5], ["O", "6c", 0, 0, 0.1402], ["O", "6c", 0, 0, 0.3938]], "relaxed_in": "r²SCAN", "starting_structure": "a calculated one from the Materials Project"}, "ground_state": {"method": "r²SCAN", "program": "dft", "energy_above_hull_meV_per_atom": 0, "band_gap_eV": 2.3, "band_gap_with_spin_orbit_eV": 2.14, "magnetic_order": "none"}, "run_times": {"this_property": ["HSE06 single point with band energies, 2 runs (6 atoms, bands at 4 k-points): 14 s (49 k-points) and 23 s (108 k-points) on 16 vCPUs (AMD EPYC).", "HSE06+SOC single point with band energies (6 atoms, 49 k-points, bands at 4 k-points): 52 s on 16 vCPUs (AMD EPYC).", "Together these used 24 vCPU-minutes."]}}